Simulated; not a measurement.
{"formula": "Pt5GaSn", "space_group": "P4/mmm", "property": "relaxed structure and formation energy", "method": {"name": "r²SCAN", "program": "our DFT code", "known_error": "On alloys and other crystals with few anions or none in our tests, it missed measured formation enthalpies by 0.05 eV per atom and volumes by 1.5% on average. Its competing phases and elements may have used any of our builds. Put on one zero, their energies agreed within 0.13 meV per atom in nine of ten, but about one magnetic run in fifty ended in another state."}, "notes": ["A learned potential took the relaxation's first steps, and DFT finished it. No distortion of lower symmetry was looked for, except any that an order of spins or orbitals brings, so the crystal may be unstable against one.", "The values with spin–orbit coupling rest on a further run, with no atom moved. All the others leave it out. In our tests on six compounds, our DFT code and VASP differed by 0.01 eV per atom on average in the coupling's effect on the formation energy.", "The hull is built from a list of measured and predicted phases of these elements, in the same method. Most of those were relaxed by a learned potential and then loosely by DFT, which in a few left the potential's cell as it was.", "In our tests the cohesive energies of 22 transition metals missed by 0.4 eV per atom on average, and a compound carries its elements' errors in proportion.", "The states at the Fermi level are averaged over about 0.1 eV.", "A label such as Pt1 counts that element's sites, in the structure's order.", "The formation energy is relative to fcc Pt, α-Ga and grey Sn.", "Our list of phases has no other structure of this formula, so none was compared.", "r²SCAN puts grey tin, the reference for Sn, about 0.1 eV per atom too far below white tin, the metal (against the real difference in Mehl et al., arXiv:2010.07168). So a metal's formation energy can be about 0.1 eV too high for each Sn atom, as our fit to measured intermetallics also finds, with a wide scatter. That changes its energy above the hull only where elemental Sn is a competing phase."], "values": {"formation_energy_eV_per_atom": -0.423, "energy_above_hull_meV_per_atom": 50, "cohesive_energy_eV_per_atom": 5.35, "band_gap_eV": 0.0, "states_at_fermi_level_per_eV_per_atom": 0.45, "unenhanced_sommerfeld_coefficient_mJ_per_K2_per_mol_of_atoms": 1.06, "density_g_per_cm3": 16.85, "volume_Å3_per_atom": 16.39, "magnetic_order": "none", "formation_energy_with_spin_orbit_eV_per_atom": -0.379, "band_gap_with_spin_orbit_eV": 0.0, "states_at_fermi_level_with_spin_orbit_per_eV_per_atom": 0.45, "dimensions_of_bonding": 3, "is_polar": false, "nearest_neighbours_Å": {"Pt–Ga": 2.54, "Pt–Sn": 2.83}, "neighbours": {"Pt1": "4 Sn at 2.83 Å and 8 Pt at 2.85 Å [cuboctahedron]", "Pt2": "2 Ga at 2.54 Å (104° apart), 7 Pt (4 at 2.83, 2 at 2.85 and 1 at 3.11 Å) and 2 Sn at 2.85 Å", "Ga": "8 Pt at 2.54 Å [cube]", "Sn": "12 Pt (4 at 2.83 and 8 at 2.85 Å) [cuboctahedron]"}, "lowest_mixture_of_other_formulas": [{"formula": "Pt3Ga", "space_group": "P4/mbm", "share_of_atoms": 0.476, "formation_energy_eV_per_atom": -0.48, "structure_is_from": "the Materials Project"}, {"formula": "Pt12GaSn3", "space_group": "P4/mmm", "share_of_atoms": 0.381, "formation_energy_eV_per_atom": -0.415, "structure_is_from": "Alexandria"}, {"formula": "PtSn", "space_group": "P6_3/mmc", "share_of_atoms": 0.143, "formation_energy_eV_per_atom": -0.607, "structure_is_from": "the Materials Project"}], "energy_above_that_mixture_meV_per_atom": 50}, "structure": {"cell": {"a": 4.004, "c": 7.156}, "sites": [["Pt", "1a", 0, 0, 0], ["Pt", "4i", 0, 0.5, 0.2826], ["Ga", "1b", 0, 0, 0.5], ["Sn", "1c", 0.5, 0.5, 0]], "relaxed_in": "r²SCAN", "before_relaxation": {"source": "a calculated one from the Alexandria database", "space_group": "P4/mmm", "cell": {"a": 4.04, "c": 7.229}, "sites": [["Pt", "1a", 0, 0, 0], ["Pt", "4i", 0, 0.5, 0.2822], ["Ga", "1b", 0, 0, 0.5], ["Sn", "1c", 0.5, 0.5, 0]]}}, "notes_on_the_results": {"notes": ["No lower state came from starting with parallel spins."]}, "run_times": {"relaxation_and_ground_state": ["The learned potential PET-MAD, first guess at the structure, which DFT may not use (7 atoms): 13 s on 4 vCPUs (AMD EPYC).", "Our DFT code, r²SCAN single point, 5 runs (7 atoms): from 10 s (72 k-points, spin-polarised) to 22 s (720 k-points) on 4 vCPUs (Intel Xeon), summing to 72 s.", "Our DFT code, r²SCAN relaxation (7 atoms, 384 k-points, 5 steps): 19 s on 4 vCPUs (Intel Xeon).", "Our DFT code, r²SCAN single point with band energies (7 atoms, 384 k-points, bands at 175 k-points): 19 s on 4 vCPUs (Intel Xeon).", "Our DFT code, r²SCAN single point with density of states (7 atoms, 196 k-points, 1,568-point k-mesh for the density of states): 16 s on 4 vCPUs (Intel Xeon).", "Our DFT code, r²SCAN+SOC single point with density of states (7 atoms, 196 k-points, 1,568-point k-mesh for the density of states): 13 s on 16 vCPUs (AMD EPYC).", "Together these used 13 vCPU-minutes."]}}